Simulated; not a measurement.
{"formula": "TaF5", "space_group": "C2/m", "property": "spin–orbit splittings at the band edges", "method": {"name": "r²SCAN with spin–orbit coupling", "program": "dft", "known_error": "In our tests on 11 semiconductors with no atom heavier than tellurium, r²SCAN's split-off energies were typically 5% under the measured ones (in Carrier and Wei, arXiv:cond-mat/0403409), while its gaps are usually too narrow, and its spin splittings have had only one test against measurement (Sakano et al., arXiv:1205.3005)."}, "notes": ["The bands, and so the gap, were made self-consistent with spin–orbit coupling, with no atom moved.", "The crystal has an inversion, which with time reversal keeps every level twofold, so no band's spins are split.", "Coordinates of k are in the reciprocal axes of the conventional cell.", "The remaining notes are on the crystal's structure and ground state.", "In a crystal of molecules, the gap in r²SCAN+rVV10 was typically 35 to 45% narrower than by G₀W₀ in our tests."], "structure": {"cell": {"a": 9.354, "b": 14.147, "c": 4.857, "beta": 98.85}, "sites": [["Ta", "4g", 0, 0.2057, 0], ["Ta", "4i", 0.2628, 0, 0.7391], ["F", "4i", 0.1266, 0, 0.4163], ["F", "4i", 0.3505, 0, 0.1134], ["F", "8j", 0.1142, 0.1875, 0.3463], ["F", "8j", 0.1232, 0.0962, 0.8794], ["F", "8j", 0.1221, 0.2913, 0.8731], ["F", "8j", 0.1278, 0.4018, 0.359]], "relaxed_in": "r²SCAN+rVV10", "starting_structure": "a measured one from the Crystallography Open Database"}, "values": {"r²SCAN_gap_without_the_coupling_eV": 6.33, "r²SCAN_gap_with_the_coupling_eV": 6.28, "valence_top_at": "near k = (0.08, 0.42, 0.17)", "conduction_bottom_at": "zone-boundary point k = (0, 1, 0)", "valence_spin_splitting_meV": 0, "valence_spin_splitting_coefficient_α_eV_Å": 0, "conduction_spin_splitting_meV": 0, "conduction_spin_splitting_coefficient_α_eV_Å": 0}, "ground_state": {"method": "r²SCAN+rVV10", "program": "dft", "energy_above_hull_meV_per_atom": 0, "magnetic_order": "none"}, "notes_on_the_results": {"notes": ["Without the coupling, neither edge is a threefold level that lies clear of the other bands, so no split-off energy is given.", "The remaining notes are on the crystal's structure and ground state.", "Its volume ends 7% smaller than in the measured structure from which it began. The calculation leaves out thermal and zero-point expansion."]}, "run_times": {"this_property": ["r²SCAN single point (24 atoms, 36 k-points): 17 s on 4 vCPUs (AMD EPYC).", "r²SCAN single point (24 atoms, 128 k-points): 10 s on 16 vCPUs (AMD EPYC).", "r²SCAN single point with band energies, 3 runs (24 atoms, 36 k-points): from 10 s (bands at 44 k-points) to 14 s (bands at 91 k-points) on 16 vCPUs (AMD EPYC), summing to 37 s.", "r²SCAN+SOC single point with band energies (24 atoms, 36 k-points, with a search for the band edges over many further k-points): 18 s on 16 vCPUs (AMD EPYC).", "Together these used 18 vCPU-minutes."]}}